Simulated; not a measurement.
{"formula": "Ca4PdO6", "space_group": "R-3c", "property": "core-level binding energy in X-ray photoemission", "of": {"line": "Ca 2p3/2"}, "method": {"name": "HSE06 without the valence electrons' spin–orbit coupling, with a core electron taken out of one atom in a supercell of 44 atoms, and the valence electrons relaxed (ΔSCF)", "program": "dft", "known_error": "In our tests without moments, this calculation in HSE06 missed 25 measured lines of B to Ti by 0.45 eV on average, mostly on the low side."}, "notes": ["The hole leaves the supercell charged. The DFT code adds 0.54 eV for its periodic images, with the electrons' permittivity of 4.6 to 4.9 that it gives in r²SCAN.", "Counted from the valence band's top, an energy tells as much of that top as of the atom's charge, and a spectrum that is counted from the Fermi level would lie higher.", "The sites of Ca are numbered as the structure lists them, and a value without a site is the mean over its atoms.", "The energies are the calculation's own, with no measured line to set their scale. In the supercell, the DFT code's search for a lower state of the electrons was off. Satellites, vibrations and surfaces are left out.", "The remaining notes are on the crystal's structure and ground state.", "In our tests on compounds of Rh, Ir, Pd, Pt or Au with oxygen or a halogen, the gap in r²SCAN was typically 30 to 50% narrower than HSE06's, which may itself be too wide."], "structure": {"cell": {"a": 9.28, "c": 11.182}, "sites": [["Ca", "6a", 0, 0, 0.25], ["Ca", "18e", 0.3662, 0, 0.25], ["Pd", "6b", 0, 0, 0], ["O", "36f", 0.0331, 0.1917, 0.3957]], "relaxed_in": "r²SCAN", "starting_structure": "a calculated one from the Materials Project"}, "values": {"binding_energy_from_the_valence_band_top_eV": 342.75, "binding_energy_from_the_valence_band_top_by_site_eV": {"Ca1": 342.09, "Ca2": 342.97}, "counted_from": "the valence band's top"}, "ground_state": {"method": "r²SCAN", "program": "dft", "energy_above_hull_meV_per_atom": 0, "magnetic_order": "none"}, "notes_on_the_results": {"notes": ["The same calculation in plain r²SCAN gives a mean of 346.13 eV. Part of that difference is the core's own, and alike in all of the element's crystals."]}, "run_times": {"this_property": ["HSE06 single point (22 atoms, 18 k-points): 11 s on 16 vCPUs (AMD EPYC).", "r²SCAN DFPT permittivity and Born charges with their ground state (22 atoms, 80 k-points, 80-point k-mesh for the density and further k-points of its own for the field's response): 22 s on 16 vCPUs (AMD EPYC).", "pydefect, image-charge correction: 1 s on 4 vCPUs (Intel Xeon).", "HSE06 ΔSCF core-level binding energy from a ground state and a spin-polarised core-hole run, 2 runs (44 atoms, 9 k-points): 4.2 to 6.2 min each on 16 vCPUs (AMD EPYC).", "r²SCAN single point (22 atoms, 18 k-points): 4 s on 4 vCPUs (AMD EPYC).", "r²SCAN ΔSCF core-level binding energy from a ground state and a spin-polarised core-hole run, 2 runs (44 atoms, 9 k-points): 37 s each on 16 vCPUs (AMD EPYC).", "Together these used 3.2 vCPU-hours."]}}